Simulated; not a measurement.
{"formula": "Mn5Fe", "space_group": "C2/m", "property": "Bader charges", "method": {"name": "r²SCAN, with Bader's analysis of the density", "program": "our DFT code", "known_error": "In our tests on over 100 crystals, our DFT code's and VASP's mean charges of an element differed by 0.01 e in the median, and by about 0.3 e at most, in perchlorates, where our DFT code's match a calculation with all the electrons."}, "notes": ["Sites are numbered by element in the order of the structure's list, and are given only where an element's atoms differ by 0.05 e or more.", "A Bader charge is not an oxidation state: in a salt it's usually smaller, and in an alloy it also counts how the atoms share the space.", "Our own script averages the atoms' charges, and gives any maximum of the density on a bond between two like atoms of a non-metal or metalloid to those atoms.", "Electrons between the atoms, as in an electride, count as an atom's unless the density has a maximum there.", "The remaining notes are on the crystal's structure and ground state.", "r²SCAN puts the magnetic metals Cr, Fe and Co too low in energy beside many of their compounds, so one that has been made can seem unstable, most of all where that element is among its competing phases.", "r²SCAN can give a metal moments that are too large, or that the real one lacks, and can choose the wrong order.", "r²SCAN's large moments on Mn made several metals' volumes over 5% too large in our tests."], "caution": "The crystal's structure or ground state is in some doubt; see the notes after the results.", "values": {"mean_charges_e": {"Mn": 0.09, "Fe": -0.43}, "charges_of_unlike_sites_e": {"Mn1": 0.05, "Mn2": 0.09, "Mn3": 0.1}, "mean_basin_volumes_Å3": {"Mn": 13.3, "Fe": 13.8}}, "structure": {"cell": {"a": 9.152, "b": 3.191, "c": 5.805, "beta": 108.25}, "sites": [["Mn", "2a", 0, 0, 0], ["Mn", "4i", 0.3353, 0, 0.659], ["Mn", "4i", 0.338, 0, 0.178], ["Fe", "2c", 0, 0, 0.5]], "relaxed_in": "r²SCAN", "starting_structure": "a calculated one from the Alexandria database"}, "ground_state": {"method": "r²SCAN", "program": "our DFT code", "energy_above_hull_meV_per_atom": 24, "magnetic_order": "antiferromagnetic"}, "notes_on_the_results": {"notes": ["The remaining notes are on the crystal's structure and ground state.", "The crystal's relaxation moved far from the starting structure.", "The crystal's relaxation began in space group Cm with 6 atoms in the primitive cell, and ended within 0.03 Å of the higher symmetry of space group C2/m."]}, "run_times": {"this_property": ["Our DFT code, r²SCAN single point with Bader charges (12 atoms, 540 k-points, spin-polarised): 48 s on 16 vCPUs (AMD EPYC)."]}}